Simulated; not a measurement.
{"formula": "ZnSiAsP", "space_group": "I2_12_12_1", "property": "point defect", "of": {"defect": "As vacancy"}, "method": {"name": "DD-RSH-CAM supercell at one k-point, with the atoms held where r²SCAN left them after a search in PBEsol, and corrected for its size", "program": "VASP 6.6.1, with our DFT code for the band gap and the permittivities, and pydefect 0.10.1 for the correction", "known_error": "Seven anion vacancies' levels were 0.2 eV from measured ones on average."}, "notes": ["Charges from +3 to −1 were calculated, in a supercell of 48 atoms whose images lie 10.2 Å apart. There, at one mean-value k-point, away from Γ, VASP relaxed twelve defect structures with PBEsol, and then, with r²SCAN, the best at each charge that the defect held. A relaxation stops, often at its first step in the second functional, once it is predicted to gain under 4 meV more in the first or 8 meV in the second, and that gain is counted. One that runs out of steps may have up to 50 meV left. The size correction (after Kumagai and Oba) uses a static permittivity of 11.9.", "The remaining notes are on the crystal's structure and ground state.", "The gap in r²SCAN is typically 20 to 30% too narrow, by our tests."], "caution": "Some of these results are doubtful; see the notes after them.", "structure": {"cell": {"a": 5.471, "b": 5.509, "c": 10.694}, "sites": [["Zn", "4c", 0, 0.25, 0.1175], ["Si", "4c", 0, 0.25, 0.6213], ["As", "4a", 0.26, 0, 0.25], ["P", "4b", 0.25, 0.5197, 0]], "relaxed_in": "r²SCAN", "starting_structure": "a calculated one from the Materials Project"}, "values": {"host_band_gap_eV": 1.85, "stable_charges": [1, 0, -1], "transition_levels": [{"charges": "+1/0", "above_valence_band_eV": 0.65, "below_conduction_band_eV": 1.21}, {"charges": "0/-1", "above_valence_band_eV": 0.83, "below_conduction_band_eV": 1.02}]}, "ground_state": {"method": "r²SCAN", "program": "our DFT code", "energy_above_hull_meV_per_atom": 8, "magnetic_order": "none"}, "notes_on_the_results": {"notes": ["VASP then ran DD-RSH-CAM on three of the defect's structures and on the perfect cell, with the atoms held. Those are the states that were stable in r²SCAN or might become so, and the hybrid hasn't tested any other charge. The valence-band top is the perfect cell's highest level, moved by r²SCAN's step from its k-point to the true top, and the gap of 1.9 eV is DD-RSH-CAM's by our DFT code. DD-RSH-CAM's share of exact exchange falls from 100% at short range to 10% at long range, which is the inverse of the crystal's electronic permittivity, and is half way between at 0.4 Å.", "As the Fermi level rises through the gap, the defect's charge goes from +1 to 0, then −1. (+1/0) lies 0.65 eV above the valence-band top and 1.21 eV below the conduction-band bottom. (0/−1) lies 0.83 eV above the valence-band top and 1.02 eV below the conduction-band bottom.", "Counting from the valence-band top, the study from r²SCAN's energies, in HSE06's gap of 1.8 eV, has (+1/0) at 0.75 eV; (0/−1) at 0.95 eV. That puts (+1/0) 1.06 eV and (0/−1) 0.87 eV below HSE06's conduction-band bottom.", "At a charge of +1, its 2 nearest Si (at first 2.35 Å away) move about 0.2 Å inwards, and its 2 nearest Zn (at first 2.44 Å away) move about 0.2 Å outwards. At a charge of 0, with one unpaired electron and 32% of the atoms' spin on one Si, its 2 nearest Si (at first 2.35 Å away) move by 0.1 to 0.3 Å inwards, and its 2 nearest Zn (at first 2.44 Å away) move by up to 0.2 Å outwards and 0.4 Å inwards. At a charge of −1, its 2 nearest Si (at first 2.35 Å away) move about 0.25 Å inwards, and its 2 nearest Zn (at first 2.44 Å away) move about 0.55 Å inwards.", "The charge 0 is stable by only 0.09 eV, which is within this method's error, so it may not be stable at all."]}, "run_times": {"this_property": ["Our DFT code, r²SCAN DFPT permittivity and Born charges with their ground state (8 atoms, 128 k-points, 432-point k-mesh for the density and further k-points of its own for the field's response): 26 s on 16 vCPUs (AMD EPYC).", "Our DFT code, RPA@r²SCAN dielectric matrix at one q-point with its ground state (8 atoms, 4 k-points, 672 empty bands, 150 eV screening cutoff): 10 s on 16 vCPUs (AMD EPYC).", "Our DFT code, DD-RSH-CAM single point (8 atoms, 5×5×5 k-mesh): 56 s on 16 vCPUs (AMD EPYC).", "Our DFT code, DD-RSH-CAM's screened stand-in single point with band energies (8 atoms, 5×5×5 k-mesh, bands at 3 k-points): 1.7 min on 16 vCPUs (AMD EPYC).", "Our DFT code, r²SCAN single point (8 atoms, 72 k-points): 11 s on 4 vCPUs (Intel Xeon Platinum 8259CL).", "Our DFT code, HSE06 single point with band energies (8 atoms, 5×5×5 k-mesh, bands at 3 k-points): 69 s on 16 vCPUs (AMD EPYC).", "Our DFT code, r²SCAN single point with band energies (8 atoms, 128 k-points, bands at 4 k-points): 10 s on 4 vCPUs (AMD EPYC).", "Our DFT code, r²SCAN DFPT Γ-point phonons, permittivity and Born charges with their ground state (8 atoms, 128 k-points, 432-point k-mesh for the density and further k-points of its own for the field's response): 43 s on 16 vCPUs (AMD EPYC).", "pydefect, finite-size charge corrections, 13 runs: 2 to 3 s each on 4 vCPUs, summing to 32 s.", "Its runs, timed or not, include those on the perfect crystal, and the semilocal search for the defect's structures."]}}